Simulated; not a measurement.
{"formula": "ZrTiS6", "space_group": "Pm", "property": "Pockels effect", "method": {"name": "r²SCAN perturbation theory for χ⁽²⁾, the Raman tensors and the Born charges, and r²SCAN+rVV10 finite displacements for the vibrations at Γ, in a clamped cell at 0 K and at low optical frequency", "program": "The DFT code, with our own scripts for combining those by Veithen, Gonze and Ghosez's formula", "known_error": "In our tests on three crystals whose gaps in r²SCAN are under 1.5 eV, CdSe's r was 0.9 times the measured one, GaAs's 1.4 times, and CuCl's had the wrong sign."}, "notes": ["r is in Voigt's notation, with x along a, y along b and z normal to both. Symmetry gives the entries that aren't listed, and all change sign in the inverted crystal.", "Each largest value is over all polarisations of the light and directions of the field. The field's sense, which isn't given, is the one that makes r positive, and its parts' signs follow that.", "A field E changes the refractive index n by −n³rE/2.", "The electrons' and the ions' parts are given for the six largest entries only."], "caution": "The crystal's structure or ground state is in some doubt; see the notes after the results.", "structure": {"cell": {"a": 5.079, "b": 3.523, "c": 8.921, "beta": 97.37}, "sites": [["Zr", "1a", 0, 0, 0], ["Ti", "1b", 0.4313, 0.5, 0.6927], ["S", "1a", 0.1923, 0, 0.528], ["S", "1a", 0.476, 0, 0.8923], ["S", "1a", 0.5917, 0, 0.5251], ["S", "1b", 0.248, 0.5, 0.1791], ["S", "1b", 0.8409, 0.5, 0.1833], ["S", "1b", 0.9517, 0.5, 0.7878]], "relaxed_in": "r²SCAN+rVV10", "starting_structure": "a calculated one from the Materials Project"}, "values": {"largest_r_pm_per_V": 2.95, "largest_n3r_pm_per_V": 62.8, "largest_n3r_over_the_permittivity_along_the_field_pm_per_V": 5.58, "of_the_largest_r": {"light_polarised": "at θ = 37° from z and φ = 82° from x", "field": "at θ = 64° from z and φ = −95° from x", "electrons_part_pm_per_V": 1.54, "ions_part_pm_per_V": 1.41, "clamped_permittivity_along_the_field": 16.2, "vibrations_that_give_most": [{"frequency_cm-1": 256, "part_pm_per_V": 1.73, "kinetic_energy": "56% on Ti and 38% on S"}, {"frequency_cm-1": 247, "part_pm_per_V": -0.8, "kinetic_energy": "52% on S and 42% on Zr"}]}, "of_the_largest_n3r": {"light_polarised": "at θ = 56° from z and φ = 81° from x", "field": "at θ = 83° from z and φ = −95° from x", "refractive_index": 2.885, "r_pm_per_V": 2.61, "electrons_part_pm_per_V": 1.19, "ions_part_pm_per_V": 1.42, "vibrations_that_give_most": [{"frequency_cm-1": 256, "part_pm_per_V": 1.85, "kinetic_energy": "56% on Ti and 38% on S"}, {"frequency_cm-1": 247, "part_pm_per_V": -0.85, "kinetic_energy": "52% on S and 42% on Zr"}]}, "of_the_largest_n3r_over_the_permittivity": {"light_polarised": "along z", "field": "at θ = 1° from z and φ = 180° from x", "refractive_index": 2.432, "r_pm_per_V": 2.48, "electrons_part_pm_per_V": 1.99, "ions_part_pm_per_V": 0.49, "clamped_permittivity_along_the_field": 6.39, "vibrations_that_give_most": [{"frequency_cm-1": 292, "part_pm_per_V": 0.23, "kinetic_energy": "78% on S and 16% on Ti"}, {"frequency_cm-1": 283, "part_pm_per_V": 0.15, "kinetic_energy": "77% on S and 21% on Zr"}]}, "r_pm_per_V": {"r42": -2.72, "r33": 2.48, "r51": -1.42, "r13": -0.9, "r23": -0.67, "r62": -0.36, "r11": 0.14, "r31": -0.07, "r53": -0.02, "r21": 0.02}, "electrons_parts_pm_per_V": {"r42": -1.29, "r33": 1.99, "r51": -1.1, "r13": -0.77, "r23": -0.73, "r62": 0.05}, "ions_parts_pm_per_V": {"r42": -1.43, "r33": 0.49, "r51": -0.32, "r13": -0.13, "r23": 0.06, "r62": -0.41}, "refractive_indices_for_light_polarised": {"along z": 2.432, "along a": 2.902, "along b": 3.219}}, "ground_state": {"method": "r²SCAN+rVV10", "program": "dft", "energy_above_hull_meV_per_atom": 17, "magnetic_order": "none"}, "notes_on_the_results": {"notes": ["The electrons' response keeps r²SCAN's own gap, which is about 0.9 eV on its k-mesh, though a mesh can miss the band edges. The cell is clamped, as above its acoustic resonances, so the part that a piezoelectric strain adds is left out.", "The remaining notes are on the crystal's structure and ground state.", "At its size, the gap in r²SCAN+rVV10 is typically 20 to 40% too narrow, by our tests, and can be under half the real one."]}, "run_times": {"this_property": ["r²SCAN DFPT Raman tensors and χ⁽²⁾ with their ground state (8 atoms, 105 k-points, 480-point k-mesh for the density and further k-points of its own for the field's response): 5.0 min on 16 vCPUs (AMD EPYC).", "r²SCAN+rVV10 finite-difference Γ-point phonons with their ground state (8 atoms, 150 k-points): 59 s on 16 vCPUs (AMD EPYC).", "r²SCAN DFPT permittivity and Born charges with their ground state (8 atoms, 150 k-points, 702-point k-mesh for the density and further k-points of its own for the field's response): 2.5 min on 4 vCPUs (AMD EPYC 9R45).", "Together these used 1.8 vCPU-hours."]}}